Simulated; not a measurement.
{"step": "Al(C2H5)Cl* → AlCl* + C2H5*", "face": "Al₃Sc(111)", "about": "Part of a network of reactions for the thermal atomic layer deposition of Al3Sc on itself. The slab was cut from the crystal at rev-vdW-DF2's lattice (a = 4.094 Å), and is 7.3 Å thick, with its lowest 50% of atoms held and Al and Sc outermost. In rev-vdW-DF2 it had the lowest surface energy of 9 endings of 5 low-index faces that aren't polar, each in its smallest cell, at chemical potentials midway between those of the film's equilibria with its two neighbouring solids. In rev-vdW-DF2's tests of this slab with Cl, CO and an adatom, a finer k-mesh than the energies' moved an energy of adsorption by up to 0.03 eV (2.3%), a wider cell (where the site was the same) by 0.04 eV (2.8%), and more held layers by 0.11 eV (7.6%), where the percentages are of those energies' mean size.", "method": "Plane-wave PAW DFT in our DFT code. rev-vdW-DF2 made the structures and vibrations, from starts that learned potentials proposed, and r²SCAN+rVV10, optB88-vdW and RPBE are single points on those structures. optB88-vdW is close kin to rev-vdW-DF2, so their agreement shows little, and RPBE has no dispersion, so it binds large fragments too weakly. A star marks what is adsorbed. Each fragment is alone in its cell on a clean face, where a film that grows is crowded and rough. Energies are electronic, with no zero-point energy unless they say so. The slab is Al48Sc16, with its lowest 32 atoms held, in a cell of 1.16 nm² by 25 Å, with a dipole correction. Its k-mesh is 2×2 shifted for structures and 3×3 shifted for energies, which are extrapolated from a Gaussian smearing of 0.2 eV. Each energy had a search for lower electronic states. rev-vdW-DF2's also tested for a magnet, and the other methods have spin only where it found one. Wavenumbers are with the slab held still, so by the reduced mass the stretch of a bond to one of its atoms is too low, by up to about half where that atom is much the lighter. Reactants and products are each at their lowest found, and apart, from runs that aren't among those timed here. Atoms count as bonded within 1.22 times the sum of their covalent radii plus 0.1 Å, and hollows of different stacking aren't told apart.", "search": "The learned potential PET-MAD began 18 scans and 40 guesses with the bonds half made, and refined the lowest, which it also tried at 24 other places. Another learned potential climbed from 32 copies of the lowest tops. DFT tried 4 of the lowest paths, and a lower one may exist. Moves between sites and conformers are taken to be faster than the step. One calculator jumped between all these structures, which is the likely cause of any warning on its trajectory's energy.", "known_errors": ["Against 15 barriers of small molecules on Ru, Rh, Ir and NiAl, derived from measurements (three are those of functionals that match molecular beams, one of them RPBE), the mean absolute error was 0.41 eV (46% of the mean size) in rev-vdW-DF2, 0.50 (55%) in r²SCAN+rVV10, 0.35 (39%) in optB88-vdW and 0.16 (18%) in RPBE. On average rev-vdW-DF2 put the 7 from the gas 0.56 eV (77%) too low, the 5 splittings on the surface 0.29 eV (31%) too low and the 3 recombinations 0.28 eV (22%) too high. In rev-vdW-DF2, 29 differences between them of over 0.2 eV (0.87 on average) were 58% off, and 86% had the right sign. So rev-vdW-DF2 missed our pass mark (0.2 eV and 25%, with differences under 50% off and 85% right in sign). RPBE met it. Trends between faces are barely tested. No measured case had a halogen, a precursor or a large ligand, or was on Mo or a silicide.", "In all 26 whole reactions that were checked against tabulated enthalpies (of metal halides, carbonyls and RuO₄), all four methods put the way from the gaseous precursor to the film too far uphill, by a mean 1.6 to 1.9 eV a molecule (47% to 57% of the mean size). Their spread doesn't show this error, and how it's shared among the steps is unknown.", "A random 162 steps were searched again on PET-MAD alone, about three times as hard and from another seed. In rev-vdW-DF2 its top was over 0.1 eV lower (about 14% of a typical barrier) in 24, and that much higher in 11. Only 10 of the lower ones were converged saddles that lead to the products, and those were at most 0.5 eV lower.", "As a test of the program alone, VASP made r²SCAN+rVV10 single points on the same structures for 1099 steps of smaller fragments without spin. Its barriers differed from our DFT code's by a mean 0.004 eV (0.6% of their mean size), and by at most 0.03."], "outcome": "The top is a saddle that was converged on DFT's forces, with a negative curvature along its mode. DFT relaxations from its two sides gave the structures before and after it. Those could stop at 0.05 eV/Å, so either may be a shelf and no true minimum.", "top_above_the_reactants_eV": {"rev-vdW-DF2": 1.09, "r²SCAN+rVV10": 1.08, "optB88-vdW": 1.15, "RPBE": 1.25, "range": "0.17 eV, 15% of their mean size (0.07 eV without RPBE)"}, "reaction_energy_eV": {"rev-vdW-DF2": 0.33, "r²SCAN+rVV10": 0.2, "optB88-vdW": 0.4, "RPBE": 0.4, "range": "0.20 eV, 60% of their mean size (0.20 eV without RPBE)", "signs": "agree"}, "rates": {"about": "By transition-state theory, at kT/h over the highest in free energy of the top and the two sides, with no tunnelling, diffusion or count of equivalent paths. Where two fragments meet, a constant is per site, and is to be multiplied by both coverages. The adsorbate's atoms vibrate harmonically on a rigid slab, with imaginary modes and those under 50 cm⁻¹ raised to that, which understates the entropy of what is loosely bound.", "°C": [200, 300, 400], "forward": {"rev-vdW-DF2_zero_point_change_to_the_top_eV": -0.04, "rev-vdW-DF2_prefactor_over_the_top_at_300_°C_per_s": "8.1e+11", "log10_rate_constant_per_s": {"rev-vdW-DF2": [0.7, 2.6, 4.0], "r²SCAN+rVV10": [0.8, 2.8, 4.1], "optB88-vdW": [0.1, 2.2, 3.6], "RPBE": [-1.0, 1.2, 2.8], "range": [1.8, 1.6, 1.3], "range_without_RPBE": [0.7, 0.6, 0.5]}}, "backward": {"rev-vdW-DF2_zero_point_change_to_the_top_eV": -0.02, "rev-vdW-DF2_prefactor_over_the_top_at_300_°C_per_s": "3.5e+12", "log10_rate_constant_per_s": {"rev-vdW-DF2": [4.5, 6.0, 6.9], "r²SCAN+rVV10": [3.4, 5.0, 6.1], "optB88-vdW": [4.7, 6.1, 7.1], "RPBE": [3.6, 5.2, 6.3], "range": [1.3, 1.1, 1.0], "range_without_RPBE": [1.3, 1.1, 1.0]}}}, "in_rev-vdW-DF2": {"apart": {"Al(C2H5)Cl*": "Al to 2 Al and 1 Sc; Cl to 1 Sc", "AlCl*": "Al to 3 Al", "C2H5*": "C to 1 Al and 1 Sc; C to 1 Sc"}, "along_the_path": {"before": {"eV_against_the_top_on_the_structures_mesh": -1.1, "parting_Al1–C2_Å": 1.99, "bonded": "Al to 2 Al and 1 Sc; Cl to 1 Sc"}, "top": {"eV_against_the_top_on_the_structures_mesh": 0.0, "parting_Al1–C2_Å": 2.6, "bonded": "Al to 3 Al and 1 Sc; C to 1 Al; C to 1 Sc"}, "after": {"eV_against_the_top_on_the_structures_mesh": -0.45, "parting_Al1–C2_Å": 4.13, "bonded": "Al to 2 Al and 1 Sc; C to 1 Al and 1 Sc; C to 1 Sc; H to 1 Sc"}}, "at_the_top": {"bonds_to_the_slab_Å": {"Al1–Al(s)": [2.57, 2.59, 2.96], "Al1–Sc(s)": [3.15], "C2–Al(s)": [2.19], "C5–Sc(s)": [2.6]}, "own_bonds_Å": {"C2–H3": 1.11, "C2–H4": 1.11, "C2–C5": 1.53, "C5–H6": 1.12, "C5–H7": 1.1, "C5–H8": 1.11, "Al1–Cl9": 2.15}, "bader_charge_e": -1.05, "bader_charges_e": {"Al1": 0.55, "C2": -0.71, "H3": 0.02, "H4": -0.02, "C5": -0.08, "H6": -0.03, "H7": 0.05, "H8": -0.02, "Cl9": -0.81}, "work_function_eV": {"clean": 4.43, "with_it": 4.44}, "d_band_centre_of_the_bonded_atoms_when_clean_eV": 1.95, "largest_move_of_a_slab_atom_Å": 0.32, "wavenumbers_cm-1": "134i 40 58 101 122 146 184 203 230 283 322 482 517 859 928 967 1136 1174 1327 1384 1445 1464 2763 2823 2864 2908 2980", "structure_Å": "Al1 0.00 0.00 1.78; C2 -1.76 1.88 2.14; H3 -2.85 1.98 2.30; H4 -1.50 1.13 2.92; C5 -1.06 3.19 2.51; H6 -1.58 4.08 2.08; H7 -1.06 3.39 3.60; H8 0.02 3.21 2.22; Cl9 0.51 -0.17 3.86; Sc(s) 2.13 -1.31 -0.14; Al(s) -0.81 -1.54 -0.11; Al(s) -2.18 1.13 0.13; Al(s) 0.95 1.32 -0.23; Sc(s) -0.73 3.64 -0.03"}}, "run_times": ["a search for a fragment's poses with the learned potential PET-MAD (73 atoms): 379 s on 16 vCPUs (AMD EPYC).", "a search for a step's saddles with the learned potential PET-MAD (73 atoms): 970 s on 16 vCPUs (AMD EPYC).", "rev-vdW-DF2 search for a saddle and its ends in our DFT code, with the learned potential PET-MAD choosing the steps, 2 runs (73 atoms): 283 to 710 s each on 16 vCPUs (AMD EPYC).", "rev-vdW-DF2 relaxation of a slab in our DFT code (64 atoms): 17 s on 16 vCPUs (AMD EPYC).", "rev-vdW-DF2 single point on a slab in our DFT code, with a search for lower electronic states, 3 runs (64 to 73 atoms): 14 to 142 s each on 16 vCPUs (AMD EPYC).", "r²SCAN+rVV10 single point on a slab in our DFT code, with a search for lower electronic states, 2 runs (64 to 73 atoms): 59 to 187 s each on 16 vCPUs (AMD EPYC, Intel Xeon).", "optB88-vdW single point on a slab in our DFT code, with a search for lower electronic states, 2 runs (64 to 73 atoms): 23 to 30 s each on 16 vCPUs (AMD EPYC).", "RPBE single point on a slab in our DFT code, with a search for lower electronic states, 2 runs (64 to 73 atoms): 12 to 21 s each on 16 vCPUs (AMD EPYC).", "searches for saddles and their ends with a learned potential, and not DFT (73 atoms): 24 s on one shared H100.", "rev-vdW-DF2 force constants of an adsorbate by finite differences in our DFT code, 2 runs (73 atoms): 302 to 391 s each on 16 vCPUs (AMD EPYC, Intel Xeon)."]}